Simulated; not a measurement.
{"formula": "Y2Ni5Pt5", "space_group": "Pmmm", "property": "electric field gradients and quadrupole couplings", "method": {"name": "r²SCAN", "program": "our DFT code", "known_error": "These runs use our DFT code's usual PAW data, as the ground state did."}, "notes": ["The gradients are for atoms at rest. Vzz is the tensor's principal value of largest size. A coupling is the size of eQVzz/h, for the isotope's tabulated quadrupole moment Q (Stone, IAEA, INDC(NDS)-0833, 2021). A site's number counts its element's sites in the structure's order.", "Spin–orbit coupling is left out, which can move the gradients at and beside Pt. In our tests it moved some heavy elements' by next to nothing, and Bi's in Bi₂Se₃ by over half.", "The gradients are those of the magnetic state, whose order, uneven filling of the orbitals or slight distortion can give a site a gradient or an asymmetry that the structure's symmetry forbids. Where it makes a site's atoms differ, the largest is given. An NQR line leaves out the hyperfine field of that order, which would split it.", "The remaining notes are on the crystal's structure and ground state.", "r²SCAN can give a metal moments that are too large, or that the real one lacks, and can choose the wrong order."], "caution": "Some of these results are doubtful; see the notes after them.", "values": {"sites": {"Y1": {"Vzz_1e21_V_per_m2": 11.8, "asymmetry": 0.06}, "Y2": {"Vzz_1e21_V_per_m2": 12.7, "asymmetry": 0.07}, "Ni1": {"Vzz_1e21_V_per_m2": -0.72, "asymmetry": 0.11, "isotope": "61Ni", "quadrupole_coupling_size_MHz": 2.81, "highest_NQR_line_MHz": 1.41}, "Ni2": {"Vzz_1e21_V_per_m2": -1.02, "asymmetry": 0.88, "isotope": "61Ni", "quadrupole_coupling_size_MHz": 3.98, "highest_NQR_line_MHz": 2.23}, "Pt1": {"Vzz_1e21_V_per_m2": 22.2, "asymmetry": 0.46, "Vzz_axis": "along b"}, "Pt2": {"Vzz_1e21_V_per_m2": -10.2, "asymmetry": 0.29, "Vzz_axis": "along a"}, "Pt3": {"Vzz_1e21_V_per_m2": -13.2, "asymmetry": 0.65, "Vzz_axis": "along a"}}}, "structure": {"cell": {"a": 4.233, "b": 4.99, "c": 8.954}, "sites": [["Y", "1a", 0, 0, 0], ["Y", "1g", 0, 0.5, 0.5], ["Ni", "1d", 0.5, 0, 0.5], ["Ni", "4v", 0.5, 0.2495, 0.2589], ["Pt", "1f", 0.5, 0.5, 0], ["Pt", "2q", 0, 0, 0.3347], ["Pt", "2r", 0, 0.5, 0.18]], "relaxed_in": "r²SCAN", "starting_structure": "a calculated one from the Alexandria database"}, "ground_state": {"method": "r²SCAN", "program": "our DFT code", "energy_above_hull_meV_per_atom": 53, "magnetic_order": "ferromagnetic"}, "notes_on_the_results": {"notes": ["By Löwdin's projections in our DFT code, Pt1's d orbitals hold 9.04 electrons, and dxy + dx²−y² − (dxz + dyz)/2 − dz² is −0.17, with z along the axis of Vzz; Pt2's d orbitals hold 9.08 electrons, and dxy + dx²−y² − (dxz + dyz)/2 − dz² is +0.15, with z along the axis of Vzz; Pt3's d orbitals hold 9.05 electrons, and dxy + dx²−y² − (dxz + dyz)/2 − dz² is +0.16, with z along the axis of Vzz. These counts move charge from anions to cations, so they compare only between sites with like neighbours, and to about 0.03 electron. A positive imbalance makes Vzz more positive, but uneven p orbitals, which aren't counted, often outweigh it.", "The gradient at Pt1, Pt2 and Pt3 is what is left of large parts that cancel.", "The gradient at Ni1 and Ni2 is less sure than the known error says. In our repeats of gradients over 0.3 × 10²¹ V/m² that passed our other checks, our DFT code's and VASP's sizes differed by over a quarter at 17 of 48 sites of Ni, against 4% of the sites of most other elements.", "At Y1, Y2, Ni1 and Ni2, a coarser mesh of k-points may change the gradient by up to a quarter, or by 0.04 × 10²¹ V/m² where it is small.", "We haven't compared a gradient at Pt1, Pt2 and Pt3 with measurement, so the known error doesn't cover it.", "Where the asymmetry is near 1, Vzz's sign and axis say little."]}, "run_times": {"this_property": ["Our DFT code, r²SCAN single point with electric field gradients (12 atoms, 990 k-points, spin-polarised): 2.7 min on 16 vCPUs (Intel Xeon).", "Our DFT code, r²SCAN single point with electric field gradients on a coarser k-mesh as a check (12 atoms, 448 k-points, spin-polarised): 5.0 min on 4 vCPUs (Intel Xeon).", "Our DFT code, r²SCAN single point (12 atoms, 448 k-points, spin-polarised): 66 s on 16 vCPUs (Intel Xeon).", "Together these used 81 vCPU-minutes."]}}